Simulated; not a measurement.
{"formula": "Hf5Rh4Pd", "space_group": "P4/mmm", "property": "electric field gradients and quadrupole couplings", "method": {"name": "r²SCAN", "program": "our DFT code", "known_error": "In our tests on 74 crystals, 83 quadrupole couplings of various elements lay typically 10% from the measured ones, and within 25% four times in five, though small ones can be far off."}, "notes": ["The gradients are for atoms at rest. Vzz is the tensor's principal value of largest size. A coupling is the size of eQVzz/h, for the isotope's tabulated quadrupole moment Q (Stone, IAEA, INDC(NDS)-0833, 2021). A site's number counts its element's sites in the structure's order.", "Spin–orbit coupling is left out, which can move the gradients at and beside Hf. In our tests it moved some heavy elements' by next to nothing, and Bi's in Bi₂Se₃ by over half.", "The gradient at Pd is what is left of large parts that cancel. In our repeats of gradients over 0.3 × 10²¹ V/m² that passed our other checks, our DFT code's and VASP's sizes differed by over a quarter at 3 of 36 sites of Pd and 12 of 55 of Pt."], "caution": "Some of these results are doubtful; see the notes after them.", "values": {"sites": {"Hf1": {"Vzz_1e21_V_per_m2": 2.93, "asymmetry": 0.0, "Vzz_axis": "along c", "isotope": "177Hf", "quadrupole_coupling_size_MHz": 239, "highest_NQR_line_MHz": 51.1}, "Hf2": {"Vzz_1e21_V_per_m2": 1.88, "asymmetry": 0.0, "Vzz_axis": "along c", "isotope": "177Hf", "quadrupole_coupling_size_MHz": 153, "highest_NQR_line_MHz": 32.8}, "Hf3": {"Vzz_1e21_V_per_m2": -2.97, "asymmetry": 0.0, "Vzz_axis": "along c", "isotope": "177Hf", "quadrupole_coupling_size_MHz": 242, "highest_NQR_line_MHz": 51.9}, "Rh1": {"Vzz_1e21_V_per_m2": -1.21, "asymmetry": 0.0}, "Rh2": {"Vzz_1e21_V_per_m2": -0.73, "asymmetry": 0.0}, "Pd": {"Vzz_1e21_V_per_m2": 0.98, "asymmetry": 0.0, "isotope": "105Pd", "quadrupole_coupling_size_MHz": 15.7, "highest_NQR_line_MHz": 4.72}}}, "structure": {"cell": {"a": 3.266, "c": 16.33}, "sites": [["Hf", "1a", 0, 0, 0], ["Hf", "2g", 0, 0, 0.1972], ["Hf", "2g", 0, 0, 0.3952], ["Rh", "2h", 0.5, 0.5, 0.0972], ["Rh", "2h", 0.5, 0.5, 0.2936], ["Pd", "1d", 0.5, 0.5, 0.5]], "relaxed_in": "r²SCAN", "starting_structure": "a calculated one from the Alexandria database"}, "ground_state": {"method": "r²SCAN", "program": "our DFT code", "energy_above_hull_meV_per_atom": 68, "magnetic_order": "none"}, "notes_on_the_results": {"notes": ["At Rh1, Rh2 and Pd, a coarser mesh of k-points may change the gradient by up to a quarter, or by 0.04 × 10²¹ V/m² where it is small."]}, "run_times": {"this_property": ["Our DFT code, r²SCAN single point with electric field gradients, 2 runs (10 atoms): 19 s (1,176 k-points) and 39 s (2,352 k-points) on 16 vCPUs (Intel Xeon)."]}}